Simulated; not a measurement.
{"material": "amorphous Bi₅₅Pb₂₇Si₁₈ oxide", "family": "optical oxide films and glasses", "design": {"base": "Bi", "second": "Pb", "second_percent": 27, "third": "Si", "third_percent": 18, "fourth": null, "fourth_percent": 0}, "nominal_atomic_percent": {"Bi": 22.4, "O": 59.27, "Pb": 11.0, "Si": 7.33}, "method": "One cell of this glass, which learned potentials quenched from the melt and DFT then relaxed. One cell's values scatter about the glass's. Springs kept the hot anions from pairing. So fast a quench leaves more disorder than a real glass has, and the composition may really crystallise or unmix. VASP then calculated the cells in r²SCAN+rVV10 at one k-point, without spin. A cell counts as relaxed if no force is over 0.15 eV/Å. A learned potential proposes how the ions follow a strain or a field, and directions in which it slides are pinned. That can leave one cell's modulus a fifth too high. The moduli are Voigt's averages, an upper bound. Neighbours are counted within 1.32 times the cation's usual distance to its three nearest anions, and their means are over the cations. The mean bond length averages each kind of bond's median. The formation energy is from the elements' crystals and molecules, whose runs had their own cutoff and k-meshes, with no correction. The electrons' responses are plain r²SCAN's. The spectrum is of independent electrons on a finer mesh, with the empty bands raised by HSE06's shift. Tauc's line is fitted where α is 30,000 to 200,000 per cm, and no gap is given where it ends well below the cells' lowest transitions. The index is at 633 nm, from ε∞ in a finite field, with that spectrum's dispersion.", "check_against_measurements": {"summary": "Against measurements on dense films and bulk glasses of oxides and oxynitrides, this method's mean error, and its root-mean-square error in a change, were: density 1% low and 5% (45 cases); Young's modulus 18% low and 21% (29 cases); index 1% high and 3% (34 cases); dielectric constant κ 3% low and 37% (76 cases); Tauc gap 13% low and 23% (31 cases, and 1 with no value). Over amorphous materials of all sorts, they were 1% high and 2% for 50 bond lengths, and 1% high and 13% for 53 coordination numbers. No formation energy or thermal conductivity was compared.", "properties": {"density": {"bar": "met", "least_change_taken_as_resolved": "12%"}, "Young's modulus": {"bar": "missed, with an error in a change of 21% (23% among films), against a bar of 11% and 64% for predicting no change", "least_change_taken_as_resolved": "26%"}, "refractive index": {"bar": "missed, with an error in a change of 4.1% among films, against a bar of 3.5% and 19% for predicting no change", "least_change_taken_as_resolved": "7%"}, "dielectric constant κ": {"bar": "missed, with an error in a change of 37% (45% among films), against a bar of 15% and 90% for predicting no change", "least_change_taken_as_resolved": "57%"}, "Tauc gap": {"bar": "missed, with an error in a change of 23%, against a bar of 9% and 39% for predicting no change", "least_change_taken_as_resolved": "26%"}, "mean bond length": {"bar": "missed, with an error in a change of 2.7% among films, against a bar of 2% and 22% for predicting no change", "least_change_taken_as_resolved": "4%"}, "mean coordination number": {"bar": "missed, with an error in a change of 13% (15% among films), against a bar of 10% and 69% for predicting no change", "least_change_taken_as_resolved": "17%"}}}, "atoms_in_the_cell": {"Bi": 22, "O": 58, "Pb": 11, "Si": 7}, "density_g_per_cm3": 7.751, "youngs_modulus_gpa": 45.527, "mean_coordination": 4.8, "mean_bond_length_angstrom": 2.217, "formation_energy_ev_per_atom": -1.669, "bulk_modulus_gpa": 36.2, "shear_modulus_gpa": 17.641, "failures": [], "structure_from_the_learned_potential": {"cubic_cell_side_angstrom": 12.149, "positions_angstrom": {"Bi": [[7.717, 4.065, 7.491], [4.027, 10.097, 1.557], [1.395, 5.914, 9.135], [4.77, 5.261, 9.818], [6.292, 0.73, 10.645], [11.633, 11.752, 5.739], [5.181, 3.911, 4.0], [0.274, 7.655, 0.427], [4.512, 9.682, 6.937], [1.471, 12.092, 8.352], [12.145, 1.671, 2.718], [6.857, 7.378, 4.909], [11.477, 3.004, 7.202], [9.246, 0.611, 8.747], [10.088, 8.561, 3.306], [10.243, 5.858, 9.597], [0.366, 7.855, 5.545], [11.841, 2.514, 11.17], [8.585, 3.36, 11.49], [3.205, 0.229, 4.284], [1.674, 4.088, 4.505], [7.59, 10.799, 5.401]], "O": [[1.229, 8.11, 9.779], [8.018, 11.341, 10.252], [12.017, 5.654, 10.765], [0.213, 10.166, 8.192], [6.313, 9.2, 3.79], [4.176, 3.454, 9.035], [0.143, 9.466, 1.655], [1.447, 3.616, 8.697], [3.703, 6.182, 8.097], [3.194, 4.66, 3.18], [1.988, 6.794, 1.328], [5.474, 10.011, 8.858], [10.26, 1.1, 10.954], [2.112, 11.223, 2.214], [1.941, 1.847, 3.462], [4.835, 4.944, 0.483], [11.774, 1.012, 7.939], [9.815, 6.709, 4.414], [4.752, 11.812, 2.523], [3.837, 10.958, 11.792], [10.375, 3.824, 9.055], [6.028, 5.458, 7.559], [7.265, 4.052, 1.016], [0.735, 1.531, 0.625], [6.074, 6.164, 3.256], [2.425, 1.798, 10.329], [1.65, 9.144, 3.854], [7.527, 1.775, 9.302], [1.491, 6.345, 4.643], [1.631, 8.104, 7.164], [7.873, 10.894, 2.42], [6.634, 9.245, 6.48], [4.878, 7.132, 5.816], [9.098, 9.429, 5.036], [4.113, 4.6, 5.847], [2.953, 1.634, 7.731], [6.115, 9.28, 1.109], [8.249, 8.245, 2.287], [11.393, 6.252, 6.563], [4.789, 11.618, 6.17], [12.075, 11.231, 3.643], [8.763, 5.429, 10.992], [4.425, 1.934, 4.79], [2.841, 5.608, 10.647], [11.04, 6.862, 1.789], [0.241, 3.888, 2.875], [5.105, 2.608, 1.77], [7.169, 3.489, 5.557], [9.384, 2.248, 6.965], [11.517, 1.601, 5.1], [10.316, 4.258, 5.185], [5.809, 2.86, 11.304], [7.464, 0.823, 0.291], [8.26, 11.245, 7.416], [10.472, 3.432, 0.439], [2.772, 9.93, 8.714], [1.531, 11.826, 6.202], [8.792, 5.783, 6.762]], "Pb": [[9.067, 2.444, 4.764], [3.132, 7.21, 3.351], [10.357, 4.853, 2.382], [2.502, 4.698, 0.742], [7.686, 9.521, 8.753], [2.963, 1.079, 0.291], [5.097, 1.578, 6.921], [4.063, 9.177, 10.406], [6.681, 0.82, 2.466], [6.71, 6.473, 1.152], [9.235, 11.558, 0.013]], "Si": [[4.632, 5.826, 6.782], [10.063, 5.773, 5.742], [7.123, 9.474, 2.363], [5.719, 3.554, 0.618], [2.738, 2.681, 8.996], [1.358, 9.066, 8.483], [0.964, 10.229, 2.837]]}}, "structure_relaxed_by_dft": {"cubic_cell_side_angstrom": 11.968, "positions_angstrom": {"Bi": [[7.623, 4.006, 7.474], [3.982, 9.865, 1.577], [1.408, 5.824, 8.915], [4.768, 5.205, 9.733], [6.162, 0.648, 10.413], [11.486, 11.591, 5.794], [5.165, 3.891, 3.915], [0.277, 7.563, 0.302], [4.371, 9.473, 6.802], [1.483, 11.921, 8.424], [11.857, 1.621, 2.663], [6.857, 7.324, 4.861], [11.333, 3.018, 7.082], [9.161, 0.55, 8.597], [9.978, 8.476, 3.148], [10.048, 5.877, 9.547], [0.364, 7.764, 5.445], [11.691, 2.554, 10.982], [8.428, 3.245, 11.282], [3.154, 0.176, 4.248], [1.659, 3.933, 4.431], [7.366, 10.685, 5.242]], "O": [[1.229, 7.986, 9.705], [7.872, 11.12, 10.092], [11.839, 5.591, 10.702], [0.119, 10.019, 8.174], [6.19, 9.076, 3.638], [4.209, 3.419, 8.825], [0.077, 9.376, 1.643], [1.486, 3.553, 8.472], [3.612, 6.136, 7.998], [3.168, 4.587, 3.096], [1.981, 6.73, 1.243], [5.394, 9.835, 8.705], [10.056, 1.168, 10.754], [2.087, 11.086, 2.109], [1.885, 1.813, 3.336], [4.709, 4.848, 0.428], [11.609, 1.012, 7.847], [9.793, 6.632, 4.354], [4.709, 11.601, 2.545], [3.789, 10.732, 11.618], [10.147, 3.839, 8.985], [5.956, 5.475, 7.474], [7.113, 3.917, 1.066], [0.637, 1.425, 0.609], [5.971, 6.028, 3.204], [2.416, 1.868, 10.257], [1.653, 9.075, 3.822], [7.438, 1.739, 9.112], [1.487, 6.228, 4.601], [1.622, 8.009, 7.1], [7.866, 10.732, 2.332], [6.485, 9.066, 6.346], [4.762, 7.098, 5.71], [8.787, 9.159, 4.908], [4.079, 4.552, 5.742], [2.997, 1.491, 7.711], [6.058, 9.21, 0.964], [8.131, 8.077, 2.148], [11.252, 6.162, 6.571], [4.843, 11.371, 5.925], [11.919, 11.163, 3.626], [8.513, 5.394, 10.882], [4.302, 1.917, 4.732], [2.789, 5.472, 10.477], [10.83, 6.803, 1.711], [0.201, 3.851, 2.814], [4.932, 2.467, 1.656], [7.033, 3.399, 5.525], [9.229, 2.22, 6.921], [11.418, 1.644, 5.121], [10.176, 4.182, 5.17], [5.762, 2.844, 11.046], [7.339, 0.81, 0.252], [8.079, 11.078, 7.244], [10.307, 3.386, 0.464], [2.704, 9.842, 8.638], [1.57, 11.588, 6.252], [8.635, 5.757, 6.666]], "Pb": [[8.916, 2.37, 4.713], [3.184, 7.031, 3.325], [10.129, 4.816, 2.35], [2.363, 4.595, 0.705], [7.589, 9.317, 8.555], [2.898, 1.012, 0.45], [5.116, 1.531, 6.794], [4.031, 8.961, 10.274], [6.577, 0.87, 2.412], [6.637, 6.338, 1.076], [9.119, 11.36, 0.015]], "Si": [[4.555, 5.792, 6.687], [9.946, 5.712, 5.7], [7.052, 9.341, 2.237], [5.588, 3.461, 0.57], [2.777, 2.647, 8.879], [1.304, 8.952, 8.413], [0.939, 10.132, 2.789]]}}, "run_times": ["melt and quench on the learned potential PET-MAD-S 1.6 (with VASP's single points, to correct its pressure), 6 runs (96 to 101 atoms): 6,981 to 8,951 s each on 4 vCPUs (AMD EPYC).", "r²SCAN+rVV10 relaxation in VASP, 6 runs (96 to 101 atoms): 397 to 2,478 s each on 16 vCPUs (AMD EPYC, Intel Xeon).", "r²SCAN response to a field in VASP, with no result: 11,158 s on 16 vCPUs (AMD EPYC).", "r²SCAN+rVV10 elastic constants in VASP, 6 runs (96 to 101 atoms): 1,057 to 2,551 s each on 16 vCPUs (AMD EPYC).", "HSE06 levels in VASP, 4 runs (98 to 101 atoms): 254 to 416 s each on 16 vCPUs (AMD EPYC).", "r²SCAN optical spectrum in VASP, 4 runs (98 to 101 atoms): 539 to 1,564 s each on 16 vCPUs (AMD EPYC, Intel Xeon).", "r²SCAN response to a field in VASP, 3 runs (98 to 101 atoms): 2,545 to 6,153 s each on 16 vCPUs (AMD EPYC).", "r²SCAN response to a field in VASP (again, by damped steps, as the Born charges had missed their sum rule), with no result: 6,624 s on 16 vCPUs (AMD EPYC).", "r²SCAN+rVV10 force constants in VASP, 3 runs (98 to 101 atoms): 556 to 970 s each on 16 vCPUs (AMD EPYC, Intel Xeon).", "r²SCAN response to a field in VASP (again, by damped steps, as the Born charges had missed their sum rule), 2 runs (98 to 101 atoms): 3,329 to 3,532 s each on 16 vCPUs (AMD EPYC)."]}